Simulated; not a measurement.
{"formula": "MnFe2ZnC", "space_group": "P4/mmm", "property": "orbital make-up of the electronic states", "method": {"name": "r²SCAN, with Löwdin's projections of the states", "program": "our DFT code", "known_error": "In our tests on 61 crystals, our DFT code and VASP agreed within 0.05 eV on a centre and 1 point on a share nine times in ten, but another choice of orbitals often changes a share by 10 to 60% of itself, and typically moves a centre by 0.1 eV, or by 0.3 for an early metal's d and 0.7 for a metal's p."}, "notes": ["Our DFT code projects the states on free atoms' orbitals, made orthogonal by Löwdin's method, and our own script averages over energy, so counts and shares are approximate.", "A shell's centre is the mean energy of the middle 80% of its filled states, over all its element's atoms, and its marks are the means around their 10% and 90% points. Its count includes its share of the bonds, so a formally empty shell has one too.", "In our tests against measurement (in arXiv:1505.05245 and arXiv:2007.11150), r²SCAN put the d states of Zn and Cd 1.6 to 3.2 eV too high.", "Energies are from the Fermi level, and states are counted down to −12 eV, or −17 for Zn 3d and C 2p. A shell may have gaps between its marks, so its centre is a mean and needn't be a level. Weight in a distant band can pull a mark far out, and the centre too.", "Densities of states are of both spins, and are converged to about 5%, except beside narrow peaks and in dips. Those at the Fermi level are averaged over about 0.1 eV, so beside a steep edge they take in its tail.", "The rest of the states lies in shells that aren't named, such as most elements' outer s, or in no orbital, as between the atoms. Most metals' empty p shells aren't projected on, so their neighbours' counts and shares take in part of that weight.", "The remaining notes are on the crystal's structure and ground state.", "r²SCAN puts the magnetic metals Cr, Fe and Co too low in energy beside many of their compounds, so one that has been made can seem unstable, most of all where that element is among its competing phases.", "r²SCAN can give a metal moments that are too large, or that the real one lacks, and can choose the wrong order."], "caution": "The crystal's structure or ground state is in some doubt; see the notes after the results.", "values": {"filled_shells": {"Mn 3d": {"electrons_per_atom": 5.7, "centre_eV": -2.8, "lower_mark_eV": -5.3, "upper_mark_eV": -0.9}, "Fe 3d": {"electrons_per_atom": 6.7, "centre_eV": -2.78, "lower_mark_eV": -5.4, "upper_mark_eV": -0.7}, "Zn 3d": {"electrons_per_atom": 10.0, "centre_eV": -7.36, "lower_mark_eV": -7.6, "upper_mark_eV": -7.0}, "C 2p": {"electrons_per_atom": 3.6, "centre_eV": -5.19, "lower_mark_eV": -7.4, "upper_mark_eV": -2.0}}, "states_at_the_fermi_level_per_eV_per_atom": 0.5, "mean_states_per_eV_per_atom_in_ranges_from_the_fermi_level": {"−1.5 to 0 eV": 0.7, "−0.3 to 0 eV": 0.47, "0 to 0.3 eV": 0.46, "0 to 1.5 eV": 0.62}, "shares_at_the_fermi_level_percent": {"Fe 3d": 63, "Mn 3d": 16, "C 2p": 7, "the rest": 14}, "states_at_the_fermi_level_per_eV_per_atom_of_its_element": {"Mn 3d": 0.39, "Fe 3d": 0.79, "Zn 3d": 0.009, "C 2p": 0.16}}, "structure": {"cell": {"a": 3.806, "c": 3.993}, "sites": [["Mn", "1a", 0, 0, 0], ["Fe", "2e", 0, 0.5, 0.5], ["Zn", "1c", 0.5, 0.5, 0], ["C", "1b", 0, 0, 0.5]], "relaxed_in": "r²SCAN", "starting_structure": "a calculated one from the Alexandria database"}, "ground_state": {"method": "r²SCAN", "program": "our DFT code", "energy_above_hull_meV_per_atom": 89, "magnetic_order": "antiferromagnetic"}, "notes_on_the_results": {"notes": ["Within 1.5 eV of the Fermi level the density of states, per eV and atom and averaged over about 0.1 eV, is highest (0.99) at the lower end of that range. Within 1.5 eV of the Fermi level it is lowest (0.39) at +0.35 eV.", "The remaining notes are on the crystal's structure and ground state.", "In its magnetic order, a distortion strains the crystal by up to 0.8% and shifts atoms by up to 0.06 Å, which is averaged out in the structure that is given."]}, "run_times": {"this_property": ["Our DFT code, r²SCAN single point with density of states (20 atoms, 8×8×8 k-mesh, 14×14×14 k-mesh for the density of states, spin-polarised): 6.2 min on 16 vCPUs (AMD EPYC)."]}}